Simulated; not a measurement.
{"formula": "Sr14Sn3As12", "space_group": "R3", "property": "Pockels effect", "method": {"name": "r²SCAN perturbation theory for χ⁽²⁾, the Raman tensors and the Born charges, and r²SCAN+rVV10 finite displacements for the vibrations at Γ, in a clamped cell at 0 K and at low optical frequency", "program": "The DFT code, with our own scripts for combining those by Veithen, Gonze and Ghosez's formula", "known_error": "In our tests on three crystals whose gaps in r²SCAN are under 1.5 eV, CdSe's r was 0.9 times the measured one, GaAs's 1.4 times, and CuCl's had the wrong sign."}, "notes": ["r is in Voigt's notation, with x along a and z along c. Symmetry gives the entries that aren't listed, and all change sign in the inverted crystal.", "Each largest value is over all polarisations of the light and directions of the field. The field's sense, which isn't given, is the one that makes r positive, and its parts' signs follow that.", "A field E changes the refractive index n by −n³rE/2.", "The values leave out spin–orbit coupling.", "The remaining notes are on the crystal's structure and ground state.", "The gap in r²SCAN+rVV10 is typically 20 to 30% too narrow, by our tests."], "values": {"largest_r_pm_per_V": 2.57, "largest_n3r_pm_per_V": 75.1, "largest_n3r_over_the_permittivity_along_the_field_pm_per_V": 3.84, "of_the_largest_r": {"light_polarised": "at θ = 60° from z and φ = −26° from x", "field": "at θ = 81° from z and φ = −12° from x", "electrons_part_pm_per_V": 3.23, "ions_part_pm_per_V": -0.65, "clamped_permittivity_along_the_field": 19.6, "vibrations_that_give_most": [{"frequency_cm-1": 162, "part_pm_per_V": 0.32, "kinetic_energy": "53% on As, 33% on Sr and 15% on Sn"}]}, "r_pm_per_V": {"r33": -1.9, "r51": 1.65, "r22": 1.28, "r13": 1.18, "r11": 0.62, "r41": -0.42}, "electrons_parts_pm_per_V": {"r33": 0.57, "r51": 2.38, "r22": 1.24, "r13": 2.32, "r11": 0.41, "r41": 0.0}, "ions_parts_pm_per_V": {"r33": -2.47, "r51": -0.74, "r22": 0.04, "r13": -1.14, "r11": 0.21, "r41": -0.42}, "refractive_indices_for_light_polarised": {"across c": 3.088, "along c": 3.05}}, "structure": {"cell": {"a": 13.058, "c": 17.267}, "sites": [["Sr", "3a", 0, 0, 0], ["Sr", "3a", 0, 0, 0.2139], ["Sr", "9b", 0.0423, 0.4435, 0.8244], ["Sr", "9b", 0.046, 0.5951, 0.5825], ["Sr", "9b", 0.0476, 0.5972, 0.0881], ["Sr", "9b", 0.0721, 0.4771, 0.3423], ["Sn", "3a", 0, 0, 0.4011], ["Sn", "3a", 0, 0, 0.5653], ["Sn", "3a", 0, 0, 0.792], ["As", "9b", 0.1605, 0.7094, 0.768], ["As", "9b", 0.1671, 0.4629, 0.0086], ["As", "9b", 0.1694, 0.7205, 0.2627], ["As", "9b", 0.1705, 0.4564, 0.5278]], "relaxed_in": "r²SCAN+rVV10", "starting_structure": "a calculated one from the Materials Project"}, "ground_state": {"method": "r²SCAN+rVV10", "program": "dft", "energy_above_hull_meV_per_atom": 0, "magnetic_order": "none"}, "notes_on_the_results": {"notes": ["The electrons' response keeps r²SCAN's own gap, which is about 1.3 eV on its k-mesh, though a mesh can miss the band edges. The cell is clamped, as above its acoustic resonances, so the part that a piezoelectric strain adds is left out.", "The product n³r is largest for about the same light and field as r.", "The ratio of n³r to the clamped permittivity along the field is largest for about the same light and field as r."]}, "run_times": {"this_property": ["r²SCAN DFPT Raman tensors and χ⁽²⁾ with their ground state (29 atoms, 3×3×3 k-mesh, further k-points of its own for the field's response): 30 min on 16 vCPUs (AMD EPYC).", "r²SCAN+rVV10 finite-difference Γ-point phonons with their ground state (29 atoms, 32 k-points): 21 min on 16 vCPUs (AMD EPYC).", "r²SCAN DFPT permittivity and Born charges with their ground state (29 atoms, 32 k-points, further k-points of its own for the field's response): 2.6 min on 16 vCPUs (AMD EPYC).", "Together these used 14 vCPU-hours."]}}